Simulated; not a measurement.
{"formula": "Ca2CuN", "space_group": "Cmcm", "property": "Bader charges", "method": {"name": "r²SCAN, with Bader's analysis of the density", "program": "our DFT code", "known_error": "In our tests on over 100 crystals, our DFT code's and VASP's mean charges of an element differed by 0.01 e in the median, and by about 0.3 e at most, in perchlorates, where our DFT code's match a calculation with all the electrons."}, "notes": ["A Bader charge is not an oxidation state: in a salt it's usually smaller, and in an alloy it also counts how the atoms share the space.", "Our own script averages the atoms' charges, and gives any maximum of the density on a bond between two like atoms of a non-metal or metalloid to those atoms.", "Electrons between the atoms, as in an electride, count as an atom's unless the density has a maximum there."], "caution": "The crystal's structure or ground state is in some doubt; see the notes after the results.", "structure": {"cell": {"a": 3.561, "b": 18.052, "c": 4.752}, "sites": [["Ca", "4c", 0, 0.1026, 0.25], ["Ca", "4c", 0, 0.2837, 0.25], ["Cu", "4c", 0, 0.4724, 0.25], ["N", "4c", 0, 0.6912, 0.25]], "relaxed_in": "r²SCAN", "starting_structure": "a calculated one from the Alexandria database"}, "values": {"mean_charges_e": {"Ca": 1.38, "Cu": -0.76, "N": -1.99}, "mean_basin_volumes_Å3": {"Ca": 14.1, "Cu": 27.5, "N": 20.6}}, "ground_state": {"method": "r²SCAN", "program": "our DFT code", "energy_above_hull_meV_per_atom": 117, "magnetic_order": "none"}, "notes_on_the_results": {"notes": ["The remaining notes are on the crystal's structure and ground state.", "The ground state's bands, in r²SCAN, touch or overlap only slightly, and that functional can close a real gap."]}, "run_times": {"this_property": ["Our DFT code, r²SCAN single point with Bader charges (8 atoms, 560 k-points): 45 s on 4 vCPUs (Intel Xeon)."]}}